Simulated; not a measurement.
{"formula": "Ru3Sn7", "space_group": "Im-3m", "property": "Raman spectrum", "method": {"name": "harmonic modes at Γ, from force constants by perturbation theory in r²SCAN", "program": "The DFT code, with our own scripts for the modes and their symmetries", "known_error": "In our tests on 8 metals, half of 23 measured Raman lines were met within 2.1%, but three were 13 to 15% off."}, "notes": ["The lines' areas aren't calculated.", "The k-points can move a metal's low modes far: in our tests a denser mesh raised one by half in one metal, and made a large imaginary one real in another.", "The values leave out spin–orbit coupling."], "caution": "Some of these results are doubtful; see the notes after them.", "values": {"lines_allowed_by_symmetry": 9, "strongest_line_cm-1": null, "strongest_line_percent_of_area": null, "strongest_line_efficiency_1e-9_per_cm_per_sr": null, "total_efficiency_1e-9_per_cm_per_sr": null, "lines": [{"frequency_cm-1": 102, "symmetry": "T2g", "kinetic_energy_and_motion": "Sn 99%"}, {"frequency_cm-1": 120, "symmetry": "Eg", "kinetic_energy_and_motion": "Sn 77%, Ru 23%"}, {"frequency_cm-1": 124, "symmetry": "T2g", "kinetic_energy_and_motion": "Sn 100%"}, {"frequency_cm-1": 156, "symmetry": "T2g", "kinetic_energy_and_motion": "Sn 83%, Ru 17%"}, {"frequency_cm-1": 170, "symmetry": "Eg", "kinetic_energy_and_motion": "Sn 100%"}, {"frequency_cm-1": 192, "symmetry": "T2g", "kinetic_energy_and_motion": "Ru 83%, Sn 17%"}, {"frequency_cm-1": 193, "symmetry": "A1g", "kinetic_energy_and_motion": "Sn 99%"}, {"frequency_cm-1": 225, "symmetry": "A1g", "kinetic_energy_and_motion": "Ru 99%"}, {"frequency_cm-1": 234, "symmetry": "Eg", "kinetic_energy_and_motion": "Ru 77%, Sn 23%"}], "optical_modes_by_where_symmetry_allows_them": {"Raman": "2A1g + 3Eg + 4T2g", "infrared": "5T1u", "neither Raman nor infrared": "A2g + A2u + Eu + 3T1g + 3T2u"}}, "structure": {"cell": {"a": 9.397}, "sites": [["Ru", "12e", 0.345, 0, 0], ["Sn", "12d", 0.25, 0, 0.5], ["Sn", "16f", 0.1606, 0.1606, 0.1606]], "relaxed_in": "r²SCAN", "starting_structure": "a measured one from the Crystallography Open Database"}, "ground_state": {"method": "r²SCAN", "program": "dft", "energy_above_hull_meV_per_atom": 0, "magnetic_order": "none"}, "notes_on_the_results": {"notes": ["In r²SCAN the crystal has no gap, so any laser would be in resonance.", "A separate calculation of its harmonic spectrum, by frozen waves, found no imaginary mode at its own wavevectors."]}, "run_times": {"this_property": ["r²SCAN DFPT Γ-point phonons with their ground state (20 atoms, 6×6×6 k-mesh): 29 min on 16 vCPUs (AMD EPYC)."]}}